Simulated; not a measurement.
{"formula": "Ba2InAlO5", "space_group": "P6_3/mmc", "property": "surface energy and band edges", "of": {"face": "(1 0 -1 2)", "terminations": ["Ba2O2, with O at 0.27 Å beneath it as cut", "O, with 2 O at 0.21 Å beneath it as cut"]}, "method": {"name": "r²SCAN on a slab", "program": "dft"}, "notes": ["The slab's two sides differ, so its energy and stress are their means, and any pair of numbers is in the order of the terminations.", "The slab is bare and stoichiometric. A learned potential (PET-OMat) chose its cut.", "The remaining notes are on the crystal's structure and ground state.", "A real form can lie above another if it is made at high pressure or temperature. DFT can also misrank two forms, as r²SCAN puts rutile above anatase, and hcp Co above bcc.", "The gap of an oxide of Zn, Cd, In or tetravalent Sn in r²SCAN is often half the real one."], "caution": "Some of these results are doubtful; see the notes after them.", "structure": {"cell": {"a": 5.86, "c": 19.765}, "sites": [["Ba", "2a", 0, 0, 0], ["Ba", "2c", "1/3", "2/3", 0.25], ["Ba", "4f", "1/3", "2/3", 0.6057], ["In", "4f", "1/3", "2/3", 0.0667], ["Al", "4e", 0, 0, 0.1631], ["O", "2b", 0, 0, 0.25], ["O", "6g", 0.5, 0, 0], ["O", "12k", 0.1633, 0.3266, 0.1338]], "relaxed_in": "r²SCAN", "starting_structure": "a measured one from the Crystallography Open Database", "slab": {"atoms": 180, "thickness_A": 22.6, "surface_cell": {"a": 5.86, "b": 22.22, "gamma": 90.0}}}, "values": {"mean_surface_energy_J_per_m2": null, "ionisation_energy_eV": null, "electron_affinity_eV": null}, "ground_state": {"method": "r²SCAN", "program": "dft", "energy_above_hull_meV_per_atom": 18, "magnetic_order": "none"}, "notes_on_the_results": {"notes": ["As cut, the slab has an electric field inside, from a polar cut or from charge that passes between its sides, and it wasn't relaxed. Another termination of this face needn't have one. Such a field tilts a slab's levels, and makes its energy depend on its thickness. So its figures are unreliable, and none is given as a value.", "The cut breaks 16.9 Ba–O (2.69 to 3.12 Å), 4.6 In–O (2.14 to 2.18 Å) and 1.5 Al–O (1.76 Å) bonds per nm², besides 1.5 Ba–O (3.38 Å) contacts, for the two new faces together.", "The remaining notes are on the crystal's structure and ground state.", "The crystal lies 18 meV per atom above another structure of this formula, one built by analogy with a form of Ba₂InGaO₅, in space group Imma."], "on_the_method": {"known_error": "None applies, since it gives no value."}}, "run_times": {"this_property": ["The learned potential PET-OMat, first guess at the structure, which DFT may not use (36 atoms): 12 s on 4 vCPUs (AMD EPYC).", "The learned potential PET-OMat, screening and relaxations of candidate slabs, 5 runs: from 3.1 min (at most 128 atoms, 1 face) to 13 min (at most 200 atoms, 8 faces) on 16 vCPUs, summing to 32 min.", "r²SCAN relaxation in a fixed cell, 6 runs (cell with vacuum): from 15 s (36 atoms, 9 k-points, 6 steps) to 2.0 min (144 atoms, 3 k-points, 9 steps) on 16 vCPUs, summing to 6.0 min.", "r²SCAN single point, 17 runs: from 15 s (72 atoms, 16 k-points) to 19 min (180 atoms, 30 k-points, cell with vacuum) on 16 vCPUs, summing to 53 min.", "r²SCAN single point, 6 runs (36 atoms): from 31 s (32 k-points) to 65 s (40 k-points) on 4 vCPUs (Intel Xeon), summing to 4.5 min.", "r²SCAN single point, 2 runs (180 atoms, 30 k-points, cell with vacuum): 11 to 15 min each on 32 vCPUs (Intel Xeon).", "r²SCAN single point with band energies, 3 runs (cell with vacuum): from 64 s (72 atoms, 16 k-points, bands at 12 k-points) to 7.9 min (144 atoms, 8 k-points, bands at 13 k-points) on 16 vCPUs (Intel Xeon), summing to 16 min.", "r²SCAN single point with band energies (36 atoms, 32 k-points, bands at 1 k-point): 28 s on 4 vCPUs (Intel Xeon).", "HSE06 single point (36 atoms, 32 k-points): 24 s on 32 vCPUs (AMD EPYC).", "HSE06 single point, 3 runs (cell with vacuum): from 34 s (36 atoms, 9 k-points) to 4.5 min (108 atoms, 3 k-points) on 16 vCPUs (Intel Xeon), summing to 8.1 min.", "Together these used 45 vCPU-hours.", "These runs were for 7 cuts of its faces together."]}}